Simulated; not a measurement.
{"formula": "Li2AgPb", "space_group": "F-43m", "property": "surface energy and work function", "of": {"face": "(1 0 0)", "terminations": ["LiPb, with LiAg at 1.67 Å beneath it as cut", "LiAg, with LiPb at 1.67 Å beneath it as cut"]}, "method": {"name": "r²SCAN on a slab", "program": "dft", "known_error": "In our r²SCAN tests, work functions were 0.2 eV too low on average and up to 0.7 (37 faces of 16 crystals), and five elements' mean surface energies within 21% of measurement; compounds' are untested."}, "notes": ["The surface stress is rough: in our test on one face of a metal, it went from 0.8 to 1.9 N/m with the mesh and the thickness.", "The cut breaks 17.9 Li–Ag (2.90 to 3.34 Å), 17.9 Li–Pb (2.90 to 3.34 Å), 8.9 Ag–Pb (2.90 Å) and 8.9 Li–Li (2.90 Å) bonds per nm², for the two new faces together.", "The slab's two sides differ, so its energy and stress are their means, and any pair of numbers is in the order of the terminations.", "The slab is bare and stoichiometric. A learned potential (PET-OMat) chose its cut and starting positions, from which r²SCAN relaxed it, with its middle held. A reconstruction may have been missed, and no other thickness was tried.", "The values leave out spin–orbit coupling."], "caution": "The crystal's structure or ground state is in some doubt; see the notes after the results.", "values": {"mean_surface_energy_J_per_m2": 0.79, "work_function_eV": [3.86, 3.16], "mean_tensile_surface_stress_averaged_over_directions_N_per_m": 0.6, "outer_atoms_move_out_from_slab_middle_A": [{"Li": 0.04, "Pb": 0.03}, {"Li": 0.1, "Ag": -0.18}]}, "structure": {"cell": {"a": 6.69}, "sites": [["Li", "4a", 0, 0, 0], ["Li", "4c", 0.25, 0.25, 0.25], ["Ag", "4b", 0.5, 0.5, 0.5], ["Pb", "4d", 0.75, 0.75, 0.75]], "relaxed_in": "r²SCAN", "starting_structure": "a measured one from the Crystallography Open Database", "slab": {"atoms": 20, "thickness_A": 16.7, "surface_cell": {"a": 4.73, "b": 4.73, "gamma": 90.0}}}, "ground_state": {"method": "r²SCAN", "program": "dft", "energy_above_hull_meV_per_atom": 0, "magnetic_order": "none"}, "notes_on_the_results": {"notes": ["Another cut of this face gives 0.78 J/m².", "The remaining notes are on the crystal's structure and ground state.", "Learned potentials relaxed some other structures of this formula and put them higher, and DFT didn't calculate them, so one may still be lower."]}, "run_times": {"this_property": ["The learned potential PET-OMat, first guess at the structure, which DFT may not use (4 atoms): 6 s on 4 vCPUs (Intel Xeon).", "The learned potential PET-OMat, screening and relaxations of candidate slabs, 3 runs (at most 112 atoms): from 27 s (1 face) to 1.7 min (8 faces) on 16 vCPUs (AMD EPYC), summing to 2.8 min.", "r²SCAN relaxation in a fixed cell, 5 runs (cell with vacuum): from 12 s (16 atoms, 64 k-points, 4 steps) to 71 s (32 atoms, 40 k-points, 6 steps) on 16 vCPUs (AMD EPYC), summing to 3.2 min.", "r²SCAN single point, 6 runs: from 14 s (16 atoms, 144 k-points, cell with vacuum) to 56 s (32 atoms, 84 k-points, cell with vacuum) on 16 vCPUs (AMD EPYC), summing to 4.0 min.", "r²SCAN single point, 4 runs: from 38 s (4 atoms, 2,448 k-points) to 84 s (4 atoms, 3,024 k-points) on 4 vCPUs (AMD EPYC), summing to 4.2 min.", "Together these used 2.9 vCPU-hours.", "These runs were for 5 cuts of its faces together."]}}